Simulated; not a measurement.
{"formula": "MgPt3Ga2", "space_group": "P6/mmm", "property": "electric field gradients and quadrupole couplings", "method": {"name": "r²SCAN", "program": "dft", "known_error": "These runs use's own PAW data, which differ from the ground state's."}, "notes": ["The gradients are for atoms at rest. Vzz is the tensor's principal value of largest size. A coupling is the size of eQVzz/h, for the isotope's tabulated quadrupole moment Q (Stone, IAEA, INDC(NDS)-0833, 2021).", "Spin–orbit coupling is left out, which can move the gradients at and beside Pt. In our tests it moved some heavy elements' by next to nothing, and Bi's in Bi₂Se₃ by over half.", "We haven't compared a gradient at Pt with measurement, so the known error doesn't cover it."], "caution": "Some of these results are doubtful; see the notes after them.", "structure": {"cell": {"a": 5.521, "c": 4.044}, "sites": [["Mg", "1a", 0, 0, 0], ["Pt", "3f", 0.5, 0, 0], ["Ga", "2d", "1/3", "2/3", 0.5]], "relaxed_in": "r²SCAN", "starting_structure": "a calculated one from the Alexandria database"}, "values": {"sites": {"Mg": {"Vzz_1e21_V_per_m2": 4.16, "asymmetry": 0.0, "isotope": "25Mg", "quadrupole_coupling_size_MHz": 20.0, "highest_NQR_line_MHz": 6.0}, "Pt": {"Vzz_1e21_V_per_m2": 16.8, "asymmetry": 0.81, "Vzz_axis": "along c"}, "Ga": {"Vzz_1e21_V_per_m2": -9.96, "asymmetry": 0.0, "isotope": "69Ga", "quadrupole_coupling_size_MHz": 41.2, "highest_NQR_line_MHz": 20.6}}}, "ground_state": {"method": "r²SCAN", "program": "dft", "energy_above_hull_meV_per_atom": 42, "magnetic_order": "none"}, "notes_on_the_results": {"notes": ["By Löwdin's projections in the DFT code, Pt's d orbitals hold 9.10 electrons, and dxy + dx²−y² − (dxz + dyz)/2 − dz² is 0.00, with z along the axis of Vzz. These counts move charge from anions to cations, so they compare only between sites with like neighbours, and to about 0.03 electron. A positive imbalance makes Vzz more positive, but uneven p orbitals, which aren't counted, often outweigh it.", "The gradient at Pt is what is left of large parts that cancel.", "At Mg and Ga, a coarser mesh of k-points may change the gradient by up to a quarter, or by 0.04 × 10²¹ V/m² where it is small.", "Where the asymmetry is near 1, Vzz's sign and axis say little."]}, "run_times": {"this_property": ["r²SCAN single point with electric field gradients (6 atoms, 4,500 k-points): 31 s on 4 vCPUs (Intel Xeon).", "r²SCAN single point with electric field gradients on a coarser k-mesh as a check (6 atoms, 2,304 k-points): 19 s on 4 vCPUs (Intel Xeon).", "r²SCAN single point (6 atoms, 972 k-points): 12 s on 4 vCPUs (AMD EPYC).", "Together these used 4.1 vCPU-minutes."]}}